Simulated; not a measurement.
{"formula": "Rb3Ta2AsS11", "space_group": "Cc", "property": "relaxed structure and ground state", "method": {"name": "r²SCAN", "program": "dft", "spin_orbit_shift_from": {"band gap": "r²SCAN+SOC", "formation energy": "r²SCAN+SOC"}, "in_general": "The crystal is relaxed with density functional theory in a plane-wave PAW code, using r²SCAN, a meta-GGA functional, with spin. DFT starts from a learned potential's guess (PET-MAD or PET-OMat) where that lies near the starting structure, and from the starting structure too where the guess goes far. A few collinear magnetic orders are tried wherever a moment survives, and the relaxation keeps the starting symmetry unless such an order lowers it. All this is at 0 K, for perfectly ordered crystals, without zero-point energy, spin–orbit coupling, a Hubbard U or long-range dispersion forces."}, "structure": {"cell": {"a": 14.625, "b": 13.113, "c": 9.742, "beta": 98.78}, "sites": [["Rb", "4a", 0, 0.0657, 0], ["Rb", "4a", 0.1203, 0.4154, 0.7587], ["Rb", "4a", 0.2494, 0.074, 0.6649], ["Ta", "4a", 0.1996, 0.2305, 0.2776], ["Ta", "4a", 0.387, 0.2935, 0.0948], ["As", "4a", 0.4652, 0.1581, 0.8353], ["S", "4a", 0.0314, 0.1654, 0.6826], ["S", "4a", 0.0985, 0.3009, 0.0761], ["S", "4a", 0.1169, 0.3417, 0.4258], ["S", "4a", 0.1348, 0.0848, 0.3299], ["S", "4a", 0.2051, 0.2082, 0.0266], ["S", "4a", 0.3002, 0.452, 0.0377], ["S", "4a", 0.3046, 0.4034, 0.2403], ["S", "4a", 0.3283, 0.2534, 0.471], ["S", "4a", 0.3651, 0.1722, 0.3045], ["S", "4a", 0.4023, 0.3131, 0.8451], ["S", "4a", 0.405, 0.1081, 0.0274]], "relaxed_in": "r²SCAN", "starting_structure": "a measured one from the Crystallography Open Database", "before_relaxation": {"space_group": "Cc", "cell": {"a": 14.44, "b": 12.801, "c": 9.569, "beta": 99.29}, "sites": [["Rb", "4a", 0, 0.0663, 0], ["Rb", "4a", 0.1193, 0.4194, 0.7569], ["Rb", "4a", 0.2507, 0.0773, 0.6703], ["Ta", "4a", 0.2014, 0.2295, 0.277], ["Ta", "4a", 0.3872, 0.2915, 0.0916], ["As", "4a", 0.4683, 0.1561, 0.8298], ["S", "4a", 0.0332, 0.1669, 0.6801], ["S", "4a", 0.0978, 0.3037, 0.073], ["S", "4a", 0.1197, 0.3425, 0.4296], ["S", "4a", 0.1335, 0.0831, 0.33], ["S", "4a", 0.2045, 0.2077, 0.0213], ["S", "4a", 0.3, 0.4543, 0.0349], ["S", "4a", 0.306, 0.4042, 0.241], ["S", "4a", 0.3334, 0.2501, 0.4741], ["S", "4a", 0.3675, 0.1667, 0.303], ["S", "4a", 0.4019, 0.3134, 0.838], ["S", "4a", 0.4046, 0.1026, 0.0206]]}}, "values": {"volume_Å3_per_atom": 27.15, "density_g_per_cm3": 3.76, "formation_energy_eV_per_atom": -0.997, "cohesive_energy_eV_per_atom": 4.15, "band_gap_eV": 2.16, "least_direct_gap_eV": 2.23, "formation_energy_with_spin_orbit_eV_per_atom": -0.994, "band_gap_with_spin_orbit_eV": 2.14, "magnetic_order": "none"}, "measured": ["Measured at 100 K: a = 14.440 Å, b = 12.801 Å, c = 9.569 Å and β = 99.29° (Bera et al., Journal of the American Chemical Society, 2008; COD 4101694). The relaxed volume is 5.8% larger. In the measured cell, the relaxed fractional coordinates put every atom within 0.09 Å of its measured place."], "notes_on_the_results": {"notes": ["Relaxed Rb₃Ta₂AsS₁₁: space group Cc, 34 atoms in the primitive cell, 27.15 Å³ per atom, 3.76 g/cm³", "Neighbours: Rb1 has 10 S at 3.35 to 3.82 Å [2 more S at 4.16 to 4.27 Å]. Rb2 has 11 S at 3.38 to 4.11 Å and 1 As at 4.04 Å [1 more S at 4.30 Å]. Rb3 has 10 S at 3.25 to 4.09 Å and 1 As at 3.51 Å [1 more S at 4.32 Å]. Ta1 has 7 S at 2.23 to 2.79 Å [distorted TaS₇ pentagonal bipyramid]. Ta2 has 7 S at 2.22 to 2.87 Å [distorted TaS₇ pentagonal bipyramid]. As has 3 S (1 at 2.24, 1 at 2.26 and 1 at 2.28 Å) and 2 Rb at 3.51 and 4.04 Å. S1 and S4 have 1 Ta at 2.22 to 2.23 Å and 4 Rb at 3.25 to 3.56 Å. S2 and S6 have 1 S at 2.07 to 2.09 Å, 1 Ta at 2.45 to 2.46 Å (S–S–Ta 65 to 66°) and 3 Rb (2 at 3.35 to 3.52 and 1 at 4.04 to 4.11 Å). S3 has 1 As at 2.26 Å, 1 Ta at 2.49 Å (As–S–Ta 108°) and 2 Rb at 3.38 and 3.58 Å. S5 has 1 S at 2.09 Å, 2 Ta at 2.48 and 2.87 Å and 4 Rb at 3.51 to 4.08 Å. S7 has 1 S at 2.07 Å, 2 Ta at 2.46 and 2.79 Å and 2 Rb at 3.54 and 3.62 Å. S8 has 1 S at 2.08 Å, 1 Ta at 2.47 Å (S–S–Ta 66°) and 2 Rb at 3.33 and 3.43 Å. S9 has 1 S at 2.08 Å, 2 Ta at 2.51 and 2.65 Å and 2 Rb at 3.80 and 3.99 Å. S10 has 1 As at 2.24 Å, 1 Ta at 2.49 Å (As–S–Ta 93°) and 1 Rb at 3.82 Å. S11 has 1 As at 2.28 Å, 1 Ta at 2.54 Å (As–S–Ta 90°) and 3 Rb (1 at 3.59, 1 at 3.69 and 1 at 3.92 Å). The shortest Ta–Ta distance is 3.59 Å.", "Formation energy: −0.997 eV per atom, from bcc Rb (space group Im-3m), bcc Ta (space group Im-3m), black As (space group Cmce, not its usual form) and orthorhombic S₈ (space group Fddd).", "Magnetism: no moments survive from a start with parallel spins.", "Band gap (r²SCAN): 2.16 eV, indirect, from Γ to a point near k = (0.87, 0, −0.58). The least direct gap is 2.23 eV, at a point near k = (0.74, 0, −0.55). Here k is in the reciprocal axes of the conventional cell.", "Band gap in r²SCAN, with spin–orbit coupling: 2.14 eV, against 2.16 eV without it. With it the least direct gap is 2.20 eV.", "In r²SCAN the coupling raises the formation energy by 0.003 eV per atom, to −0.994."]}, "run_times": {"this_calculation": ["The learned potential PET-MAD, first guess at the structure, which DFT may not use (34 atoms): 19 s on 4 vCPUs (AMD EPYC).", "r²SCAN single point, 2 runs (34 atoms): 16 s (12 k-points, spin-polarised) and 20 s (48 k-points) on 16 vCPUs (AMD EPYC).", "r²SCAN single point (34 atoms, 8 k-points): 18 s on 4 vCPUs (AMD EPYC).", "r²SCAN relaxation (34 atoms, 12 k-points, 8 steps): 27 s on 16 vCPUs (AMD EPYC).", "r²SCAN single point with band energies, 3 runs (34 atoms, 12 k-points): from 34 s (bands at 48 k-points) to 41 s (bands at 59 k-points) on 16 vCPUs (AMD EPYC), summing to 1.9 min.", "r²SCAN+SOC single point with band energies (34 atoms, 8 k-points, bands at 13 k-points): 42 s on 16 vCPUs (AMD EPYC).", "Together these used 61 vCPU-minutes."]}}